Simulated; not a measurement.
{"formula": "K3IF8", "space_group": "I4/mmm", "property": "electric field gradients and quadrupole couplings", "method": {"name": "r²SCAN", "program": "dft", "known_error": "In our tests on 74 crystals, 83 quadrupole couplings of various elements lay typically 10% from the measured ones, and within 25% four times in five, though small ones can be far off."}, "notes": ["The gradients are for atoms at rest. Vzz is the tensor's principal value of largest size. A coupling is the size of eQVzz/h, for the isotope's tabulated quadrupole moment Q (Stone, IAEA, INDC(NDS)-0833, 2021). A site's number counts its element's sites in the structure's order.", "Spin–orbit coupling is left out, which can move the gradients at and beside I. In our tests it moved some heavy elements' by next to nothing, and Bi's in Bi₂Se₃ by over half.", "The remaining notes are on the crystal's structure and ground state.", "The gap of a halide in r²SCAN is typically 25 to 35% too narrow, by our tests.", "With spin–orbit coupling a gap in r²SCAN is usually too narrow, so it needn't be nearer the real one than the gap without."], "structure": {"cell": {"a": 5.874, "c": 11.545}, "sites": [["K", "2a", 0, 0, 0], ["K", "4d", 0, 0.5, 0.25], ["I", "2b", 0, 0, 0.5], ["F", "16m", 0.2091, 0.2091, 0.3935]], "relaxed_in": "r²SCAN", "starting_structure": "a calculated one from the Open Quantum Materials Database"}, "values": {"sites": {"K1": {"Vzz_1e21_V_per_m2": 2.99, "asymmetry": 0.0, "isotope": "39K", "quadrupole_coupling_size_MHz": 4.35, "highest_NQR_line_MHz": 2.18}, "K2": {"Vzz_1e21_V_per_m2": -1.3, "asymmetry": 0.0, "isotope": "39K", "quadrupole_coupling_size_MHz": 1.9, "highest_NQR_line_MHz": 0.949}, "I": {"Vzz_1e21_V_per_m2": -0.092, "asymmetry": 0.0, "Vzz_axis": "along c", "isotope": "127I", "quadrupole_coupling_size_MHz": 1.53, "highest_NQR_line_MHz": 0.459}, "F": {"Vzz_1e21_V_per_m2": 13.9, "asymmetry": 0.02}}}, "ground_state": {"method": "r²SCAN", "program": "dft", "energy_above_hull_meV_per_atom": 20, "magnetic_order": "none"}, "notes_on_the_results": {"notes": ["By Löwdin's projections, I's p orbital along the axis of Vzz holds 0.77 electrons, and the two across it 0.77 each on average. These counts move charge from anions to cations, so they compare only between sites with like neighbours, and to about 0.03 electron. In our tests an imbalance of under 0.2 electron followed the gradient poorly.", "The remaining notes are on the crystal's structure and ground state.", "Another structure of this formula, one built by analogy with a form of K₃ReF₈, in space group P6_3mc, lies 18 meV per atom below the crystal."]}, "run_times": {"this_property": ["r²SCAN single point with electric field gradients (12 atoms, 200 k-points): 10 s on 4 vCPUs (Intel Xeon).", "r²SCAN single point (12 atoms, 200 k-points): 12 s on 4 vCPUs (AMD EPYC).", "Together these used 88 vCPU-seconds."]}}